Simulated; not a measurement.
{"formula": "LaCuO2", "space_group": "R-3m", "property": "the optical frequencies, with the atoms that move in each", "method": {"name": "lattice dynamics at Γ, starting from the crystal as relaxed in revTPSS", "program": "VASP 6.6.1", "run_in": "revTPSS", "as_run": ["VASP calculated the vibrations at Γ from displacements in revTPSS, for the relaxed crystal."], "in_general": "The harmonic frequencies at the zone centre of the primitive cell are calculated in the ground state's own method and magnetic order, for a metal or an insulator. They leave out the longitudinal shift, anharmonicity and the rest of the zone, so they can't show that a crystal is stable. Against 15 or more crystals' measurements, r²SCAN's and HSE06's highest frequency was typically 2 or 3% off, more if soft. Our DFT code gives the force constants, or VASP the forces on displaced atoms, from which our own scripts take them. The scripts impose the crystal's symmetry and the acoustic sum rule, and find the modes."}, "notes": ["VASP calculated the vibrations at Γ from displacements in revTPSS, for the relaxed crystal."], "structure": {"cell": {"a": 3.852, "c": 16.899}, "sites": [["La", "3a", 0, 0, 0], ["Cu", "3b", 0, 0, 0.5], ["O", "6c", 0, 0, 0.3932]], "relaxed_in": "revTPSS", "starting_structure": "a measured one from the Crystallography Open Database"}, "values": {"lowest_optical_vibration_at_Γ_in_cm⁻¹": 113, "highest_vibration_at_Γ_without_the_longitudinal_shift_in_cm⁻¹": 639}, "notes_on_the_results": {"notes": ["Optical vibrations at Γ in cm⁻¹, each with the element that has the largest share of its kinetic energy: 113 (×2, 69% Cu), 189 (42% Cu), 280 (×2, 86% O), 301 (×2, 100% O), 607 (69% O), 639 (100% O). In a polar crystal these are the transverse frequencies.", "Each element's frequency in cm⁻¹, if one of its atoms moved in every primitive cell, all in step, with the other atoms held, as a root mean square over sites and directions: La 112, Cu 225 and O 405. That leaves out the forces between an atom and its own copies, the nearest 3.9 Å away, so an atom that moved alone could be far faster. The root mean square of all the frequencies at Γ, with the three acoustic ones as zero, is 313 cm⁻¹."]}, "run_times": {"this_calculation": ["VASP, revTPSS forces in one displaced cell for Γ phonons, 4 runs (4 atoms, 196 k-points): 47 to 65 s each on 16 vCPUs (AMD EPYC), summing to 3.6 min."]}}